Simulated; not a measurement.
{"formula": "SrGeO3", "space_group": "Pm-3m", "property": "the elastic constants, and the bulk, shear and Young's moduli", "method": {"name": "small strains, starting from the crystal as relaxed in r²SCAN", "program": "VASP 6.6.1", "run_in": "r²SCAN", "as_run": ["VASP strained the relaxed crystal, in r²SCAN."], "in_general": "The cell is strained slightly along each independent direction, its atoms are relaxed, and the elastic constants are read from the stresses, in the ground state's own method and magnetic order. The moduli are Hill's means for a dense polycrystal at 0 K. They say how a perfect crystal gives at first, and nothing of when it yields or breaks. Our DFT code, VASP or ABINIT gives the forces and stresses, and our own scripts fit the constants to them. Outside our DFT code they also relax the atoms, and they correct VASP's stress for its cutoff."}, "notes": ["VASP strained the relaxed crystal, in r²SCAN."], "structure": {"cell": {"a": 3.806}, "sites": [["Sr", "1a", 0, 0, 0], ["Ge", "1b", 0.5, 0.5, 0.5], ["O", "3c", 0, 0.5, 0.5]], "relaxed_in": "r²SCAN", "starting_structure": "a measured one from the Crystallography Open Database"}, "values": {"bulk_modulus_in_GPa": 192, "shear_modulus_in_GPa": 136, "Young's_modulus_in_GPa": 331}, "notes_on_the_results": {"notes": ["Elastic constants in GPa (atoms relaxed under strains of about 1%): C₁₁ = 336, C₁₂ = 120, C₄₄ = 159.", "A polycrystal, by Hill's mean: bulk modulus 192 GPa, shear modulus 136 GPa, Young's modulus 331 GPa, Poisson's ratio 0.21."]}, "run_times": {"this_calculation": ["The learned potential PET-OMat, finite-difference Hessian to precondition DFT's relaxation, 2 runs (5 atoms): 1 s each on 4 vCPUs (AMD EPYC).", "VASP, r²SCAN relaxation in a fixed cell for the elastic constants, 2 runs (5 atoms, 11×11×11 k-mesh, 1 step): 40 to 47 s each on 16 vCPUs (AMD EPYC).", "Together these used 23 vCPU-minutes."]}}